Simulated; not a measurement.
{"material": "amorphous SiO₂/largely crystalline HfO₂ with an oxide layer of 75% Sm and 25% Ga", "family": "dipole layers between amorphous silica and largely crystalline hafnia", "design": {"dopant": "Sm", "codopant": "Ga", "share": 25}, "added_cations_1e14_per_cm2": {"Ga": 1.81, "Sm": 5.44}, "method": "Learned potentials made this structure. NEP89 quenched the two films, and PET-MAD relaxed them, and then, with every mass set to 25 u, melted the middle of the stack at 5000 K, held it at 3200 K for 4.5 ps, cooled it to 1400 K in 9 ps and then to 100 K, and relaxed it. r²SCAN in our DFT code at 500 eV (PAW, Γ point, dipole correction) then relaxed it for up to 12 steps, towards 0.12 eV/Å. Atoms tagged 0 stayed where the potentials put them, and those tagged 2 moved as one body. The undoped stacks' and crystalline oxides' values were calculated beforehand in our DFT code, with the same PAW files. A threshold shift is the vacuum step of a blank, which is the same stack with a layer of HfO₂, less this stack's. The learned potential is poor for open 4f shells, so it melted Y in place of Sm, and only the DFT relaxation tells the two apart. There Sm is trivalent, with its 4f electrons held in the core, so their levels are left out of the gap.", "check_against_measurements": "This method missed its check: for six elements, differences between mean shifts were 0.32 V off, where 0.25 was allowed and predicting no change gives 0.44. That supports a large change's direction, and not its size. The other quantities are unchecked. No measured shift was compared for Ga. No measured shift was compared for Sm.", "limits": "There is no silicon channel, gate metal or fixed charge, and the layer was put at the interface by hand. The potentials have no explicit long-range electrostatics. PET-MAD's energies favour large dipoles more than r²SCAN's do, so it probably exaggerates differences between layers. The slab's free faces can set its gap. The melt's height is fixed by an assumed volume for each oxide, which the added thickness mostly repeats.", "note": "This is one small glass. Its step scatters from glass to glass by 0.6 to 1.2 V, depending on the layer, so only the mean of many is a prediction. A state's shares are as our DFT code divides it among the atoms, and another division would give other shares.", "caution": "Some of these results are doubtful; see the notes after them.", "zero_of_the_shifts": "The blank only adds HfO₂ to HfO₂, which should shift nothing, yet its vacuum step lies 0.26 ± 0.05 V from that of the stack with no layer, for an unknown cause. So the zero of these shifts is unsure by about that much, and those from the blank were mostly more negative than the measured ones.", "threshold_shift_of_all_cells_V": {"mean": -0.354, "standard_error": 0.072, "cells": 126, "mean_from_the_stack_with_no_layer": -0.102}, "r2SCAN": {"vacuum_step_hafnia_less_silica_eV": -0.375, "slab_gap_eV": 3.742, "highest_filled_state_shares": {"O": 0.96, "Si": 0.0, "Hf": 0.04, "Sm": 0.0, "Ga": 0.0}, "lowest_empty_state_shares": {"O": 0.59, "Si": 0.05, "Hf": 0.1, "Sm": 0.18, "Ga": 0.07}, "threshold_shift_V": -1.021, "largest_force_left_eV_per_angstrom": 0.064, "dopants": {"Ga": {"effective_coordination_number": 3.93, "oxygen_bond_angstrom": 1.839, "share_of_its_oxygens_on_Si": 0.43, "share_of_its_oxygens_on_Hf": 0.57}, "Sm": {"effective_coordination_number": 4.74, "oxygen_bond_angstrom": 2.295, "share_of_its_oxygens_on_Si": 0.52, "share_of_its_oxygens_on_Hf": 0.61}}, "Si_O_Si_bridges": 40, "oxygens_on_one_Si": 16, "O_O_bonds": 0}, "structure_from_the_learned_potentials": {"cell_angstrom": [10.5, 10.5, 29.0], "elements": "O O Si O Si O O O O O Si Si O O O O O O O Si O O Si O O O O O Si O O O O Si O Si O Si O O Si O O O Si O O O Si O Si Si Si Si Si O O O O O O O O O Si Si Si Si O Si O Si O O O Hf O O O O O O O Hf Hf O O O O O Hf Hf O O O O O O Hf Hf O O Hf O Hf O O Hf Hf O Hf Hf O O Hf O Hf O O Hf O O O O O O Hf O Hf O O Hf O O O Hf O Hf Hf O O Hf Hf O O Sm O O O O O O Ga O Sm Ga O Sm O Sm Sm O Sm O", "tags": "11101100100001111100010011001010101110101001101101000000001100000111111121221212111222211121221111211111122112211222122221212222112211121122211211111111111111111111", "positions_angstrom": [[1.605, 4.618, 12.106], [10.116, 4.667, 9.366], [1.282, 0.701, 9.254], [2.556, 7.418, 8.685], [0.656, 5.118, 15.452], [10.334, 4.832, 14.059], [2.048, 0.667, 7.858], [3.734, 3.728, 5.925], [1.273, 9.63, 9.799], [0.396, 8.59, 7.641], [4.088, 7.032, 8.335], [5.14, 9.681, 6.806], [4.251, 5.845, 7.247], [3.002, 2.324, 13.38], [3.95, 3.688, 11.064], [9.595, 5.547, 11.684], [0.189, 7.22, 9.839], [3.582, 6.166, 11.646], [7.866, 5.01, 7.536], [4.957, 4.532, 6.609], [5.914, 10.472, 8.007], [8.335, 10.442, 9.013], [1.022, 4.642, 8.498], [4.654, 8.32, 7.545], [8.899, 1.627, 10.951], [6.502, 9.433, 10.417], [7.579, 8.41, 7.836], [7.849, 2.363, 8.275], [0.372, 5.541, 12.678], [9.134, 9.117, 5.764], [2.17, 10.34, 13.291], [1.551, 3.405, 7.586], [6.898, 4.374, 9.877], [1.189, 8.236, 8.989], [8.544, 1.984, 13.529], [9.593, 6.047, 10.137], [6.929, 9.757, 13.219], [7.139, 3.821, 8.355], [4.8, 7.345, 13.668], [9.204, 5.132, 5.393], [2.84, 4.82, 11.036], [6.347, 9.361, 5.73], [3.873, 10.435, 6.133], [2.215, 4.995, 9.544], [6.161, 10.211, 11.88], [7.524, 7.031, 5.649], [6.244, 5.968, 11.836], [2.114, 1.524, 10.302], [2.306, 0.413, 6.274], [4.534, 9.927, 12.092], [7.704, 5.474, 5.987], [7.001, 9.549, 8.831], [0.225, 5.644, 5.78], [2.143, 3.384, 6.045], [7.676, 8.526, 6.211], [5.615, 3.677, 7.826], [6.231, 4.824, 5.58], [2.024, 1.841, 5.541], [5.28, 6.63, 9.454], [10.377, 1.435, 8.878], [0.423, 7.21, 5.324], [0.58, 5.734, 7.374], [1.295, 9.807, 5.609], [1.266, 4.502, 5.216], [0.193, 8.676, 6.049], [4.839, 6.081, 12.678], [6.578, 5.947, 10.228], [8.83, 1.424, 9.302], [8.057, 6.605, 9.934], [9.536, 1.305, 12.431], [6.099, 1.38, 11.823], [1.678, 1.362, 13.63], [9.145, 6.839, 21.95], [0.714, 1.563, 18.27], [7.396, 9.591, 23.723], [5.648, 8.302, 23.344], [1.675, 9.165, 17.992], [2.15, 4.319, 21.76], [4.423, 5.852, 17.483], [3.899, 1.909, 23.782], [0.465, 3.913, 16.492], [2.433, 8.348, 15.101], [4.645, 9.989, 15.426], [9.152, 3.06, 23.348], [0.397, 0.475, 22.249], [5.653, 4.31, 21.763], [0.401, 1.909, 23.777], [3.697, 3.027, 15.88], [6.748, 6.971, 17.309], [7.672, 0.162, 20.033], [9.146, 8.303, 23.342], [9.008, 4.847, 19.445], [3.893, 9.593, 23.718], [7.397, 7.151, 23.77], [3.894, 0.29, 20.091], [9.57, 8.86, 15.69], [5.763, 3.02, 17.594], [9.518, 7.094, 18.881], [7.397, 5.72, 22.243], [0.053, 8.028, 17.421], [7.399, 4.287, 15.196], [2.724, 3.72, 18.292], [5.774, 6.637, 18.993], [0.39, 5.257, 20.103], [2.251, 5.319, 19.371], [3.894, 7.153, 23.769], [3.897, 4.348, 23.715], [2.058, 0.174, 19.191], [8.751, 8.659, 19.952], [0.393, 9.594, 23.714], [3.896, 5.722, 22.243], [7.631, 3.101, 16.857], [8.553, 2.909, 19.035], [7.401, 1.907, 23.784], [3.898, 0.475, 22.256], [0.399, 4.35, 23.711], [4.935, 1.126, 16.536], [5.651, 9.561, 21.765], [2.148, 6.841, 21.946], [5.652, 3.057, 23.35], [2.15, 1.589, 21.961], [9.359, 9.53, 18.278], [5.647, 6.835, 21.953], [7.309, 5.62, 20.051], [2.145, 9.565, 21.76], [9.15, 4.314, 21.76], [2.15, 3.061, 23.346], [5.65, 1.586, 21.968], [3.874, 9.12, 13.882], [0.249, 0.228, 20.169], [9.148, 1.59, 21.964], [7.399, 0.472, 22.257], [6.889, 8.196, 19.828], [1.726, 6.653, 17.996], [6.014, 0.236, 17.843], [2.146, 8.305, 23.339], [4.61, 8.349, 18.739], [5.653, 9.876, 19.573], [0.396, 5.724, 22.238], [7.402, 4.347, 23.718], [9.141, 9.564, 21.763], [9.262, 1.056, 18.817], [1.739, 2.416, 16.843], [0.398, 7.154, 23.765], [6.45, 1.759, 15.249], [3.349, 7.76, 17.016], [1.244, 1.436, 15.175], [9.658, 10.299, 13.069], [0.539, 1.904, 12.611], [4.008, 5.854, 20.088], [2.237, 5.232, 15.05], [3.142, 1.012, 17.562], [3.281, 3.954, 14.273], [4.828, 4.662, 13.572], [8.066, 6.238, 15.914], [4.304, 4.085, 17.334], [8.507, 4.846, 17.478], [8.172, 0.112, 14.84], [8.675, 1.375, 16.848], [0.545, 8.798, 14.0], [3.861, 1.607, 11.373], [0.792, 7.054, 12.927], [6.695, 3.049, 13.469], [10.421, 6.471, 16.009]]}, "structure_after_r2SCAN": {"cell_angstrom": [10.5, 10.5, 29.0], "elements": "O O Si O Si O O O O O Si Si O O O O O O O Si O O Si O O O O O Si O O O O Si O Si O Si O O Si O O O Si O O O Si O Si Si Si Si Si O O O O O O O O O Si Si Si Si O Si O Si O O O Hf O O O O O O O Hf Hf O O O O O Hf Hf O O O O O O Hf Hf O O Hf O Hf O O Hf Hf O Hf Hf O O Hf O Hf O O Hf O O O O O O Hf O Hf O O Hf O O O Hf O Hf Hf O O Hf Hf O O Sm O O O O O O Ga O Sm Ga O Sm O Sm Sm O Sm O", "tags": "11101100100001111100010011001010101110101001101101000000001100000111111121221212111222211121221111211111122112211222122221212222112211121122211211111111111111111111", "positions_angstrom": [[1.655, 4.658, 12.084], [10.103, 4.646, 9.325], [1.185, 0.706, 9.19], [2.556, 7.418, 8.685], [0.532, 5.292, 15.382], [10.351, 4.816, 13.97], [2.048, 0.667, 7.858], [3.734, 3.728, 5.925], [1.262, 9.647, 9.788], [0.396, 8.59, 7.641], [4.088, 7.032, 8.335], [5.14, 9.681, 6.806], [4.251, 5.845, 7.247], [2.863, 2.519, 13.339], [4.009, 3.745, 11.053], [9.562, 5.453, 11.614], [0.174, 7.207, 9.81], [3.556, 6.272, 11.521], [7.866, 5.01, 7.536], [4.957, 4.532, 6.609], [5.914, 10.472, 8.007], [8.273, 10.452, 9.172], [1.022, 4.642, 8.498], [4.654, 8.32, 7.545], [8.896, 1.9, 10.819], [6.421, 9.245, 10.331], [7.579, 8.41, 7.836], [7.849, 2.363, 8.275], [0.35, 5.525, 12.595], [9.134, 9.117, 5.764], [2.113, 10.602, 13.037], [1.551, 3.405, 7.586], [6.897, 4.374, 9.885], [1.189, 8.236, 8.989], [8.37, 2.163, 13.38], [9.579, 6.027, 10.094], [6.632, 9.674, 13.082], [7.139, 3.821, 8.355], [4.741, 7.482, 13.582], [9.204, 5.132, 5.393], [2.874, 4.862, 11.001], [6.347, 9.361, 5.73], [3.873, 10.435, 6.133], [2.221, 5.001, 9.522], [6.004, 10.137, 11.68], [7.524, 7.031, 5.649], [6.194, 5.967, 11.824], [1.842, 1.684, 10.224], [2.306, 0.413, 6.274], [4.363, 9.857, 11.778], [7.704, 5.474, 5.987], [7.001, 9.549, 8.831], [0.225, 5.644, 5.78], [2.143, 3.384, 6.045], [7.676, 8.526, 6.211], [5.615, 3.677, 7.826], [6.231, 4.824, 5.58], [2.024, 1.841, 5.541], [5.285, 6.615, 9.429], [10.28, 1.313, 8.673], [0.423, 7.21, 5.324], [0.58, 5.734, 7.374], [1.295, 9.807, 5.609], [1.266, 4.502, 5.216], [0.193, 8.676, 6.049], [4.754, 6.206, 12.62], [6.568, 5.957, 10.215], [8.8, 1.447, 9.261], [8.046, 6.606, 9.916], [9.409, 1.524, 12.322], [6.004, 1.281, 11.55], [1.546, 1.551, 13.547], [8.88, 7.019, 21.639], [0.528, 1.752, 18.164], [7.13, 9.772, 23.412], [5.382, 8.483, 23.033], [1.442, 9.314, 17.688], [1.884, 4.5, 21.449], [4.315, 5.932, 17.27], [3.634, 2.089, 23.471], [0.341, 4.131, 16.469], [2.281, 8.525, 14.751], [4.478, 10.192, 15.16], [8.886, 3.241, 23.037], [0.131, 0.656, 21.938], [5.388, 4.491, 21.452], [0.136, 2.09, 23.466], [3.475, 3.193, 15.788], [6.426, 7.327, 17.035], [7.448, 0.393, 19.714], [8.88, 8.484, 23.031], [8.758, 5.064, 19.122], [3.627, 9.774, 23.407], [7.131, 7.332, 23.459], [3.663, 0.477, 19.814], [9.259, 8.91, 15.377], [5.629, 3.141, 17.365], [9.292, 7.315, 18.606], [7.132, 5.9, 21.933], [-0.174, 8.202, 17.154], [7.227, 4.507, 14.842], [2.56, 3.816, 18.198], [5.544, 6.856, 18.77], [0.117, 5.46, 19.81], [1.993, 5.467, 19.144], [3.629, 7.334, 23.459], [3.632, 4.529, 23.405], [1.819, 0.256, 18.97], [8.551, 8.934, 19.619], [0.127, 9.775, 23.403], [3.63, 5.903, 21.933], [7.433, 3.35, 16.51], [8.368, 3.139, 18.696], [7.136, 2.087, 23.474], [3.632, 0.656, 21.945], [0.133, 4.53, 23.4], [4.722, 1.323, 16.286], [5.386, 9.742, 21.454], [1.882, 7.022, 21.635], [5.386, 3.238, 23.039], [1.884, 1.77, 21.651], [9.091, 9.751, 17.88], [5.381, 7.016, 21.642], [7.056, 5.806, 19.75], [1.879, 9.746, 21.449], [8.884, 4.495, 21.449], [1.885, 3.241, 23.035], [5.385, 1.766, 21.658], [3.767, 9.261, 13.65], [-0.061, 0.217, 19.862], [8.882, 1.77, 21.653], [7.133, 0.653, 21.946], [6.693, 8.42, 19.551], [1.505, 6.772, 17.73], [5.825, 0.358, 17.514], [1.881, 8.486, 23.028], [4.346, 8.54, 18.534], [5.42, 10.067, 19.274], [0.131, 5.905, 21.927], [7.136, 4.528, 23.407], [8.876, 9.745, 21.452], [9.031, 1.269, 18.509], [1.566, 2.552, 16.727], [0.132, 7.334, 23.455], [6.181, 1.989, 14.96], [3.198, 7.835, 16.697], [1.063, 1.526, 15.071], [9.442, 10.474, 12.802], [0.395, 2.118, 12.567], [3.745, 6.067, 19.806], [2.124, 5.484, 15.028], [2.938, 1.116, 17.347], [3.094, 4.16, 14.214], [4.638, 4.851, 13.542], [7.754, 6.604, 15.561], [4.141, 4.171, 17.281], [8.197, 5.127, 17.169], [7.876, 0.233, 14.678], [8.494, 1.627, 16.551], [0.333, 8.905, 13.702], [3.647, 1.572, 11.325], [0.711, 7.063, 12.72], [6.497, 3.285, 13.066], [10.234, 6.657, 15.75]]}, "notes_on_the_results": {"known_limit": "Where our DFT code holds a lanthanide's 4f shell in the core, it uses pslibrary's PAW files with an added f projector. That projector was set by agreement with VASP, so a repeat in VASP isn't wholly independent. "}, "run_times": ["melt and quench of 2 cells with the learned potential PET-MAD, 64 runs (164 atoms): 3,313 to 5,301 s each on 4 vCPUs (AMD EPYC, Intel Xeon).", "r²SCAN relaxation in our DFT code, 128 runs (164 atoms): 157 to 1,051 s each on 16 vCPUs (AMD EPYC, Intel Xeon).", "HSE06 single point in our DFT code, 4 runs (164 atoms): 526 to 1,251 s each on 16 vCPUs (AMD EPYC, Intel Xeon)."]}